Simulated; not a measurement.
{"material": "YAs on β-Ga₂O₃(001)", "family": "contacts to zinc oxide and gallium oxide", "design": {"semiconductor": "beta-Ga2O3", "face": "(001)", "contact": "YAs"}, "name": "YAs on β-Ga₂O₃(001)", "semiconductor": "beta-Ga2O3", "semiconductor_face": "(001)", "contact": "YAs", "contact_structure": "rock salt", "contact_space_group": "Fm-3m", "spin": "none, so any magnetic order is left out", "terminating_element": null, "segregated_element": null, "method": "Periodic cells of alternating semiconductor and contact, each with two interfaces and its own orientation of the contact, which takes the strain. The learned potential PET-MAD chose each cell's endings and arrangement. The DFT code then relaxed all but the semiconductor's middle in r²SCAN (PAW, 480 eV). A barrier joins r²SCAN's Fermi level to the bulk's HSE06 band edges through the electrostatic potential in that middle. It and the interface energy are means of the cell's two interfaces. The interface energy is against the bulk semiconductor and the strained contact, whose strain energy is the learned potential's, at the chemical potentials given, which are in the middle of any range that is left free, and against the pure element for any added atoms. That with no reservoir has each cell at the potentials that favour it least, of those that the two crystals allow. A relaxation has settled once its forces are under 0.12 eV/Å and the next step promises under 0.03 eV, or once they are under 0.35 eV/Å and two steps have gained under 0.03 eV.", "check_against_measurements": {"summary": "This method failed its comparison with measurements on such contacts. Against published electron barriers of 28 contacts on ZnO and β-Ga₂O₃, it was 0.57 eV off (root mean square), and 0.28 eV too low on average. The difference between two contacts was 0.75 eV off, which is worse than the 0.25 eV of predicting none, as it makes barriers vary with the metal far more than measured ones do. Compounds and interface energies are unchecked. That comparison came before the search was made to favour stoichiometric faces, and a rerun of most of its cases was still worse than predicting none. The calculated gaps of ZnO and β-Ga₂O₃ are only 2.50 and 4.19 eV, against a measured 3.35 (as quoted in Allen's thesis, University of Canterbury, 2008) and 4.88 (as quoted by Mock et al., Physical Review B 96, 245205, 2017), so hole barriers are probably too low. So these values are this method's, and aren't known to be a real contact's.", "properties": {}}, "notes": ["arsenic's chemical potential is against its layers as r²SCAN relaxed them, which lie much further apart than in grey arsenic", "every interface is clean and at 0 K; the search lets the outer 3 to 4 Å of each crystal mix, which for a reactive metal can take up most or all of the contact, as that may be only 11 Å thick", "the search is short and can miss the lowest arrangement, and the barriers have no image lowering or band bending", "the k-mesh is shifted to leave out the zone's centre, so states at a band's very edge aren't sampled; a negative barrier means that the Fermi level lies in the band, and its size is rough", "in choosing the cells, any more or less O than a stoichiometric face has was priced at whichever end of the semiconductor's range of chemical potentials favours it least"], "caution": "Some of these results are doubtful; see the notes after them.", "electron_barrier_eV": 0.59, "hole_barrier_eV": 3.59, "hse06_band_gap_eV": 4.19, "interface_energy_J_per_m2": -1.31, "interface_energy_with_no_reservoir_J_per_m2": 1.12, "values_are": "means over the cells", "cells_without_a_result": 0, "barrier_standard_error_eV": 0.66, "barrier_standard_error_is": "from these cells' scatter", "chemical_potentials_against_the_elements_eV": {"Ga": -2.61, "O": -1.74, "Y": -1.83, "As": -1.83}, "cells": [{"contact_face": "(100)", "contact_strains_percent": [5.2, 4.3], "area_angstrom2": 74.5, "formula": "As15Ga63O102Y20", "electron_barrier_eV": -0.07, "hole_barrier_eV": 4.26, "interface_energy_J_per_m2": -1.32, "rough_electron_barriers_at_the_semiconductors_upper_and_lower_faces_from_the_field_in_its_middle_eV": [0.15, -0.29], "k_mesh": [4, 2, 1], "largest_force_eV_per_angstrom": 0.11, "relaxation_settled": true, "thickest_mixed_layer_angstrom": 2.5, "contact_atoms": 35, "contact_atoms_over_3.6_angstrom_from_the_semiconductors": 19, "structure_from_the_learned_potential": {"lattice_angstrom": [[-6.077, 0.0, 0.0], [0.0, -12.256, 0.0], [0.226, -1.753, 36.576]], "species": ["Y", "Y", "As", "Y", "Y", "As", "As", "As", "O", "As", "Y", "Y", "As", "Y", "O", "O", "Y", "O", "O", "Ga", "Ga", "O", "Ga", "O", "O", "O", "Ga", "Ga", "Ga", "Ga", "O", "O", "O", "O", "O", "O", "O", "O", "Ga", "Ga", "Ga", "Ga", "O", "O", "O", "O", "Ga", "Ga", "Ga", "Ga", "O", "O", "O", "O", "O", "O", "O", "O", "Ga", "Ga", "Ga", "Ga", "O", "O", "O", "O", "Ga", "Ga", "Ga", "Ga", "O", "O", "O", "O", "O", "O", "O", "O", "Ga", "Ga", "Ga", "Ga", "O", "O", "O", "O", "Ga", "Ga", "Ga", "Ga", "O", "O", "O", "O", "O", "O", "O", "O", "Ga", "Ga", "Ga", "Ga", "O", "O", "O", "O", "Ga", "Ga", "Ga", "Ga", "O", "O", "O", "O", "O", "O", "O", "O", "Ga", "Ga", "Ga", "Ga", "O", "O", "O", "O", "Ga", "Ga", "Ga", "Ga", "O", "O", "O", "O", "O", "O", "O", "O", "Ga", "Ga", "Ga", "Ga", "O", "O", "O", "O", "Ga", "Ga", "Ga", "Ga", "O", "O", "O", "O", "O", "O", "O", "O", "Ga", "Ga", "Ga", "O", "Ga", "O", "O", "O", "Ga", "Ga", "Ga", "Ga", "O", "O", "O", "O", "O", "O", "O", "O", "Y", "Y", "Y", "Y", "O", "As", "Y", "As", "As", "As", "As", "Y", "Y", "Y", "Y", "Y", "Y", "Y", "As", "As", "As", "As"], "cartesian_positions_angstrom": [[-1.527, -5.253, -15.372], [-1.522, -11.119, -15.378], [-1.552, -8.165, -15.341], [-4.534, -8.273, -15.326], [-4.603, -2.173, -15.266], [-4.556, -5.263, -15.181], [-4.531, -11.385, -15.2], [-1.584, -2.17, -15.088], [-1.374, -11.225, -13.297], [-4.827, -8.394, -12.522], [-2.338, -0.623, -12.419], [-5.505, -11.178, -12.322], [-4.627, -2.569, -12.279], [-4.581, -5.6, -12.19], [-3.831, -11.977, -11.127], [-0.842, -0.188, -10.94], [-1.359, -8.323, -10.802], [-3.036, -6.046, -10.71], [-0.033, -6.04, -10.694], [-5.999, -2.7, -10.236], [-3.155, -2.795, -10.194], [-5.934, -10.049, -10.213], [-4.39, -8.91, -10.218], [-1.514, -3.666, -10.065], [-2.784, -9.794, -9.983], [-4.588, -3.876, -9.679], [-1.521, -5.556, -9.509], [-3.042, -11.636, -9.473], [-0.05, -11.784, -9.366], [-4.563, -5.737, -9.31], [-3.012, -1.399, -8.914], [-1.484, -7.494, -8.84], [-4.545, -7.636, -8.837], [-5.999, -1.453, -8.809], [-4.556, -11.59, -8.218], [-1.55, -11.63, -8.181], [-3.01, -5.507, -8.09], [-0.011, -5.503, -8.074], [-3.004, -7.442, -7.436], [-0.028, -7.434, -7.425], [-1.524, -1.323, -7.436], [-4.542, -1.308, -7.424], [-0.017, -9.374, -7.25], [-1.513, -3.213, -7.183], [-3.046, -9.359, -7.188], [-4.534, -3.18, -7.06], [-1.53, -10.295, -6.795], [-6.06, -4.162, -6.777], [-3.026, -4.184, -6.769], [-4.572, -10.283, -6.792], [-4.557, -7.112, -6.299], [-3.03, -0.902, -6.299], [-1.52, -7.099, -6.27], [-0.005, -0.899, -6.293], [-4.562, -10.783, -5.056], [-3.032, -4.665, -5.028], [-1.519, -10.78, -5.053], [-0.002, -4.651, -5.035], [-4.557, -7.505, -4.484], [-3.038, -1.377, -4.484], [-1.519, -7.505, -4.484], [0.0, -1.377, -4.484], [-4.557, -2.371, -4.196], [-3.038, -8.498, -4.196], [-1.519, -2.371, -4.196], [0.0, -8.498, -4.196], [-4.557, -4.28, -3.866], [-3.038, -10.408, -3.866], [-1.519, -4.28, -3.866], [0.0, -10.408, -3.866], [-4.557, -6.171, -3.178], [-3.038, -0.043, -3.178], [-1.519, -6.171, -3.178], [0.0, -0.043, -3.178], [-4.557, -10.242, -2.462], [-3.038, -4.115, -2.462], [-1.519, -10.242, -2.462], [0.0, -4.115, -2.462], [-4.557, -12.133, -1.775], [-3.038, -6.005, -1.775], [-1.519, -12.133, -1.775], [0.0, -6.005, -1.775], [-4.557, -1.787, -1.445], [-3.038, -7.915, -1.445], [-1.519, -1.787, -1.445], [0.0, -7.915, -1.445], [-4.557, -8.908, -1.156], [-3.038, -2.78, -1.156], [-1.519, -8.908, -1.156], [0.0, -2.78, -1.156], [-4.557, -5.652, -0.616], [-3.038, -11.78, -0.616], [-1.519, -5.652, -0.616], [0.0, -11.78, -0.616], [-4.557, -9.376, 0.616], [-3.038, -3.248, 0.616], [-1.519, -9.376, 0.616], [0.0, -3.248, 0.616], [-4.557, -6.119, 1.156], [-3.038, -12.247, 1.156], [-1.519, -6.119, 1.156], [0.0, -12.247, 1.156], [-4.557, -0.985, 1.445], [-3.038, -7.113, 1.445], [-1.519, -0.985, 1.445], [0.0, -7.113, 1.445], [-4.557, -2.894, 1.775], [-3.038, -9.022, 1.775], [-1.519, -2.894, 1.775], [0.0, -9.022, 1.775], [-4.557, -4.785, 2.462], [-3.038, -10.913, 2.462], [-1.519, -4.785, 2.462], [0.0, -10.913, 2.462], [-4.557, -8.857, 3.178], [-3.038, -2.729, 3.178], [-1.519, -8.857, 3.178], [0.0, -2.729, 3.178], [-4.557, -10.747, 3.866], [-3.038, -4.619, 3.866], [-1.519, -10.747, 3.866], [0.0, -4.619, 3.866], [-4.557, -0.401, 4.196], [-3.038, -6.529, 4.196], [-1.519, -0.401, 4.196], [0.0, -6.529, 4.196], [-4.557, -7.522, 4.484], [-3.038, -1.394, 4.484], [-1.519, -7.522, 4.484], [0.0, -1.394, 4.484], [-4.559, -4.26, 5.044], [-3.038, -10.378, 5.054], [-1.514, -4.269, 5.049], [-0.002, -10.386, 5.036], [-4.539, -7.996, 6.271], [-3.045, -1.871, 6.263], [-1.519, -7.979, 6.271], [-0.011, -1.855, 6.258], [-0.006, -10.87, 6.791], [-1.508, -4.736, 6.813], [-4.548, -4.709, 6.813], [-3.047, -10.834, 6.825], [-3.037, -5.732, 7.116], [-4.555, -11.861, 7.114], [-1.537, -11.848, 7.159], [-6.056, -5.732, 7.184], [-6.058, -7.658, 7.376], [-4.561, -1.527, 7.378], [-1.534, -1.521, 7.382], [-3.036, -7.64, 7.405], [-0.009, -9.505, 8.07], [-1.51, -3.38, 8.11], [-4.594, -3.366, 8.117], [-3.006, -9.499, 8.178], [-0.008, -1.3, 8.812], [-1.531, -7.436, 8.868], [-3.011, -1.394, 8.887], [-4.551, -7.536, 8.917], [-1.454, -9.297, 9.421], [-0.021, -3.141, 9.45], [-3.008, -3.191, 9.703], [-3.124, -5.088, 9.727], [-4.537, -9.344, 9.736], [-4.468, -11.25, 9.751], [-1.482, -11.243, 9.866], [-0.052, -5.078, 9.902], [-4.609, -6.095, 10.038], [-5.978, -12.227, 10.05], [-2.995, -0.014, 10.077], [-1.622, -6.064, 10.078], [-0.076, -9.275, 10.752], [-4.63, -2.836, 10.776], [-1.425, -3.085, 10.826], [-2.98, -9.079, 10.99], [-4.76, -6.273, 11.866], [-5.995, -0.132, 11.908], [-2.863, -0.146, 11.92], [-1.679, -6.194, 11.925], [-1.35, -10.682, 12.104], [-0.14, -4.5, 12.193], [-4.43, -1.487, 12.581], [-3.22, -7.514, 12.6], [-4.792, -3.472, 13.491], [-0.503, -8.681, 13.886], [-4.33, -3.854, 15.488], [-1.325, -3.859, 15.498], [-4.382, -0.774, 15.522], [-4.079, -6.874, 15.566], [-1.574, -10.334, 15.444], [-4.556, -10.016, 15.609], [-1.31, -0.974, 15.618], [-1.185, -6.678, 15.732], [-4.282, -6.926, 18.434], [-1.316, -3.848, 18.515], [-4.363, -0.881, 18.438], [-1.358, -10.012, 18.394], [-4.364, -3.878, 18.481], [-1.326, -0.84, 18.361], [-4.409, -10.01, 18.383], [-1.244, -6.93, 18.478]]}, "structure_relaxed_in_r2scan": {"lattice_angstrom": [[-6.077, 0.0, 0.0], [0.0, -12.256, 0.0], [0.24, -1.776, 36.578]], "species": ["Y", "Y", "As", "Y", "Y", "As", "As", "As", "O", "As", "Y", "Y", "As", "Y", "O", "O", "Y", "O", "O", "Ga", "Ga", "O", "Ga", "O", "O", "O", "Ga", "Ga", "Ga", "Ga", "O", "O", "O", "O", "O", "O", "O", "O", "Ga", "Ga", "Ga", "Ga", "O", "O", "O", "O", "Ga", "Ga", "Ga", "Ga", "O", "O", "O", "O", "O", "O", "O", "O", "Ga", "Ga", "Ga", "Ga", "O", "O", "O", "O", "Ga", "Ga", "Ga", "Ga", "O", "O", "O", "O", "O", "O", "O", "O", "Ga", "Ga", "Ga", "Ga", "O", "O", "O", "O", "Ga", "Ga", "Ga", "Ga", "O", "O", "O", "O", "O", "O", "O", "O", "Ga", "Ga", "Ga", "Ga", "O", "O", "O", "O", "Ga", "Ga", "Ga", "Ga", "O", "O", "O", "O", "O", "O", "O", "O", "Ga", "Ga", "Ga", "Ga", "O", "O", "O", "O", "Ga", "Ga", "Ga", "Ga", "O", "O", "O", "O", "O", "O", "O", "O", "Ga", "Ga", "Ga", "Ga", "O", "O", "O", "O", "Ga", "Ga", "Ga", "Ga", "O", "O", "O", "O", "O", "O", "O", "O", "Ga", "Ga", "Ga", "O", "Ga", "O", "O", "O", "Ga", "Ga", "Ga", "Ga", "O", "O", "O", "O", "O", "O", "O", "O", "Y", "Y", "Y", "Y", "O", "As", "Y", "As", "As", "As", "As", "Y", "Y", "Y", "Y", "Y", "Y", "Y", "As", "As", "As", "As"], "cartesian_positions_angstrom": [[-1.555, -5.186, -15.365], [-1.561, -11.085, -15.369], [-1.574, -8.123, -15.274], [-4.559, -8.211, -15.328], [-4.648, -2.141, -15.268], [-4.58, -5.212, -15.174], [-4.557, -11.325, -15.169], [-1.625, -2.121, -15.086], [-1.404, -11.2, -13.268], [-4.891, -8.389, -12.483], [-2.386, -0.609, -12.444], [-5.544, -11.168, -12.349], [-4.644, -2.584, -12.285], [-4.572, -5.585, -12.209], [-3.885, -11.992, -11.091], [-0.901, -0.185, -10.916], [-1.372, -8.345, -10.796], [-3.028, -6.054, -10.705], [-0.018, -6.03, -10.67], [-5.999, -2.714, -10.251], [-3.144, -2.79, -10.214], [-5.948, -10.052, -10.174], [-4.406, -8.924, -10.221], [-1.51, -3.679, -10.012], [-2.794, -9.8, -9.956], [-4.572, -3.881, -9.674], [-1.517, -5.558, -9.52], [-3.031, -11.651, -9.48], [-0.043, -11.797, -9.384], [-4.56, -5.737, -9.328], [-3.013, -1.407, -8.868], [-1.479, -7.499, -8.814], [-4.538, -7.633, -8.812], [-5.998, -1.457, -8.797], [-4.547, -11.589, -8.2], [-1.536, -11.631, -8.166], [-3.011, -5.514, -8.077], [0.004, -5.51, -8.052], [-2.999, -7.437, -7.446], [-0.019, -7.422, -7.428], [-1.518, -1.319, -7.446], [-4.533, -1.304, -7.437], [-0.008, -9.356, -7.185], [-1.508, -3.205, -7.123], [-3.038, -9.347, -7.133], [-4.53, -3.175, -7.024], [-1.523, -10.302, -6.805], [-6.053, -4.164, -6.78], [-3.024, -4.186, -6.778], [-4.564, -10.292, -6.799], [-4.549, -7.098, -6.278], [-3.026, -0.901, -6.278], [-1.518, -7.088, -6.254], [0.002, -0.9, -6.277], [-4.56, -10.766, -5.036], [-3.032, -4.651, -5.013], [-1.518, -10.762, -5.036], [-0.0, -4.64, -5.016], [-4.557, -7.505, -4.484], [-3.038, -1.377, -4.484], [-1.519, -7.505, -4.484], [0.0, -1.377, -4.484], [-4.557, -2.371, -4.196], [-3.038, -8.498, -4.196], [-1.519, -2.371, -4.196], [0.0, -8.498, -4.196], [-4.557, -4.28, -3.866], [-3.038, -10.408, -3.866], [-1.519, -4.28, -3.866], [0.0, -10.408, -3.866], [-4.557, -6.171, -3.178], [-3.038, -0.043, -3.178], [-1.519, -6.171, -3.178], [0.0, -0.043, -3.178], [-4.557, -10.242, -2.462], [-3.038, -4.115, -2.462], [-1.519, -10.242, -2.462], [0.0, -4.115, -2.462], [-4.557, -12.133, -1.775], [-3.038, -6.005, -1.775], [-1.519, -12.133, -1.775], [0.0, -6.005, -1.775], [-4.557, -1.787, -1.445], [-3.038, -7.915, -1.445], [-1.519, -1.787, -1.445], [0.0, -7.915, -1.445], [-4.557, -8.908, -1.156], [-3.038, -2.78, -1.156], [-1.519, -8.908, -1.156], [0.0, -2.78, -1.156], [-4.557, -5.652, -0.616], [-3.038, -11.78, -0.616], [-1.519, -5.652, -0.616], [0.0, -11.78, -0.616], [-4.557, -9.376, 0.616], [-3.038, -3.248, 0.616], [-1.519, -9.376, 0.616], [0.0, -3.248, 0.616], [-4.557, -6.119, 1.156], [-3.038, -12.247, 1.156], [-1.519, -6.119, 1.156], [0.0, -12.247, 1.156], [-4.557, -0.985, 1.445], [-3.038, -7.113, 1.445], [-1.519, -0.985, 1.445], [0.0, -7.113, 1.445], [-4.557, -2.894, 1.775], [-3.038, -9.022, 1.775], [-1.519, -2.894, 1.775], [0.0, -9.022, 1.775], [-4.557, -4.785, 2.462], [-3.038, -10.913, 2.462], [-1.519, -4.785, 2.462], [0.0, -10.913, 2.462], [-4.557, -8.857, 3.178], [-3.038, -2.729, 3.178], [-1.519, -8.857, 3.178], [0.0, -2.729, 3.178], [-4.557, -10.747, 3.866], [-3.038, -4.619, 3.866], [-1.519, -10.747, 3.866], [0.0, -4.619, 3.866], [-4.557, -0.401, 4.196], [-3.038, -6.529, 4.196], [-1.519, -0.401, 4.196], [0.0, -6.529, 4.196], [-4.557, -7.522, 4.484], [-3.038, -1.394, 4.484], [-1.519, -7.522, 4.484], [0.0, -1.394, 4.484], [-4.559, -4.275, 5.029], [-3.038, -10.397, 5.039], [-1.515, -4.283, 5.034], [-0.002, -10.402, 5.024], [-4.545, -8.002, 6.258], [-3.041, -1.876, 6.251], [-1.521, -7.983, 6.256], [-0.009, -1.857, 6.244], [-0.007, -10.872, 6.801], [-1.512, -4.742, 6.818], [-4.554, -4.721, 6.815], [-3.045, -10.843, 6.83], [-3.04, -5.747, 7.068], [-4.555, -11.873, 7.069], [-1.534, -11.863, 7.12], [-6.062, -5.748, 7.138], [-6.064, -7.675, 7.395], [-4.557, -1.541, 7.388], [-1.529, -1.536, 7.395], [-3.039, -7.656, 7.414], [-0.027, -9.512, 8.066], [-1.494, -3.386, 8.095], [-4.604, -3.372, 8.089], [-3.002, -9.506, 8.153], [-0.002, -1.307, 8.789], [-1.524, -7.439, 8.842], [-3.0, -1.392, 8.862], [-4.554, -7.53, 8.887], [-1.481, -9.297, 9.473], [0.006, -3.152, 9.475], [-2.981, -3.189, 9.732], [-3.104, -5.085, 9.69], [-4.54, -9.348, 9.746], [-4.467, -11.256, 9.716], [-1.481, -11.25, 9.869], [-0.031, -5.082, 9.886], [-4.586, -6.092, 10.037], [-5.977, -12.23, 10.033], [-2.997, -0.018, 10.083], [-1.6, -6.058, 10.061], [-0.066, -9.279, 10.745], [-4.592, -2.815, 10.739], [-1.399, -3.091, 10.818], [-2.974, -9.064, 10.92], [-4.738, -6.287, 11.844], [-5.974, -0.174, 11.868], [-2.865, -0.167, 11.907], [-1.688, -6.223, 11.882], [-1.309, -10.756, 12.165], [-0.14, -4.556, 12.268], [-4.419, -1.51, 12.625], [-3.2, -7.521, 12.635], [-4.784, -3.496, 13.46], [-0.55, -8.65, 13.816], [-4.347, -3.861, 15.505], [-1.339, -3.854, 15.422], [-4.393, -0.765, 15.506], [-4.114, -6.903, 15.537], [-1.547, -10.238, 15.455], [-4.573, -9.999, 15.632], [-1.358, -0.938, 15.639], [-1.214, -6.714, 15.761], [-4.313, -6.908, 18.44], [-1.322, -3.839, 18.491], [-4.374, -0.838, 18.451], [-1.34, -9.977, 18.427], [-4.379, -3.867, 18.472], [-1.337, -0.805, 18.374], [-4.403, -9.996, 18.402], [-1.262, -6.895, 18.498]]}}, {"contact_face": "(110)", "contact_strains_percent": [4.3, -0.8], "area_angstrom2": 74.5, "formula": "As17Ga64O105Y21", "electron_barrier_eV": 1.25, "hole_barrier_eV": 2.93, "interface_energy_J_per_m2": -1.31, "rough_electron_barriers_at_the_semiconductors_upper_and_lower_faces_from_the_field_in_its_middle_eV": [1.14, 1.37], "k_mesh": [4, 2, 1], "largest_force_eV_per_angstrom": 0.036, "relaxation_settled": true, "thickest_mixed_layer_angstrom": 1.3, "contact_atoms": 38, "contact_atoms_over_3.6_angstrom_from_the_semiconductors": 19, "structure_from_the_learned_potential": {"lattice_angstrom": [[-6.077, 0.0, 0.0], [0.0, -12.256, 0.0], [3.024, -2.727, 37.424]], "species": ["Y", "As", "As", "As", "Y", "Y", "O", "Y", "Y", "Y", "O", "O", "O", "O", "O", "O", "O", "O", "Ga", "Ga", "Ga", "O", "Ga", "Ga", "O", "O", "O", "Ga", "Ga", "Ga", "O", "O", "O", "O", "O", "O", "O", "O", "Ga", "Ga", "Ga", "Ga", "O", "O", "O", "O", "Ga", "Ga", "Ga", "Ga", "O", "O", "O", "O", "O", "O", "O", "O", "Ga", "Ga", "Ga", "Ga", "O", "O", "O", "O", "Ga", "Ga", "Ga", "Ga", "O", "O", "O", "O", "O", "O", "O", "O", "Ga", "Ga", "Ga", "Ga", "O", "O", "O", "O", "Ga", "Ga", "Ga", "Ga", "O", "O", "O", "O", "O", "O", "O", "O", "Ga", "Ga", "Ga", "Ga", "O", "O", "O", "O", "Ga", "Ga", "Ga", "Ga", "O", "O", "O", "O", "O", "O", "O", "O", "Ga", "Ga", "Ga", "Ga", "O", "O", "O", "O", "Ga", "Ga", "Ga", "Ga", "O", "O", "O", "O", "O", "O", "O", "O", "Ga", "Ga", "Ga", "Ga", "O", "O", "O", "O", "Ga", "Ga", "Ga", "Ga", "O", "O", "O", "O", "O", "O", "O", "O", "Ga", "Ga", "Ga", "O", "Ga", "O", "Ga", "O", "O", "Ga", "Ga", "Ga", "O", "O", "O", "O", "O", "O", "O", "Y", "Y", "Y", "As", "Y", "O", "Y", "Y", "As", "As", "As", "As", "Y", "Y", "Y", "As", "As", "As", "Y", "Y", "Y", "As", "As", "As", "Y", "Y", "Y", "As", "As", "As"], "cartesian_positions_angstrom": [[-4.946, -11.964, -14.509], [-1.889, -7.982, -14.532], [-1.859, -3.855, -14.354], [-1.933, -11.919, -14.49], [-4.816, -7.69, -13.984], [-4.761, -3.783, -13.295], [-5.268, -5.839, -13.119], [-1.752, -1.508, -12.408], [-2.361, -10.032, -12.285], [-1.367, -6.207, -12.237], [-4.258, -8.906, -12.192], [0.029, -2.543, -11.926], [-3.374, -2.662, -11.83], [-1.2, -8.362, -11.648], [-1.423, -12.033, -10.966], [-4.296, -11.959, -10.932], [-2.916, -5.962, -10.705], [-0.083, -5.987, -10.552], [-4.438, -8.933, -10.313], [-6.042, -2.865, -10.101], [-3.13, -2.926, -10.022], [-2.823, -9.86, -10.018], [-1.265, -8.833, -9.871], [-5.862, -11.865, -9.854], [-5.902, -9.946, -9.858], [-1.527, -3.759, -9.83], [-4.612, -3.906, -9.71], [-4.51, -5.808, -9.657], [-2.944, -11.831, -9.581], [-1.505, -5.625, -9.312], [-6.014, -1.385, -8.984], [-2.995, -1.456, -8.9], [-4.49, -7.622, -8.968], [-1.496, -7.54, -8.666], [-4.497, -11.65, -8.179], [-1.535, -11.648, -8.182], [-3.038, -5.519, -8.055], [-6.078, -5.533, -7.989], [-1.503, -1.233, -7.449], [-4.533, -1.218, -7.432], [-3.053, -7.42, -7.395], [-6.106, -7.376, -7.314], [-3.047, -9.34, -7.172], [-1.499, -3.154, -7.137], [-0.024, -9.32, -7.138], [-4.538, -3.13, -7.102], [-4.576, -10.326, -6.848], [-1.536, -10.351, -6.824], [-3.027, -4.147, -6.789], [-6.049, -4.14, -6.78], [-4.556, -7.081, -6.27], [-3.018, -0.9, -6.272], [-1.558, -7.026, -6.218], [0.01, -0.903, -6.29], [-4.561, -10.761, -5.057], [-3.039, -4.634, -5.031], [-1.522, -10.773, -5.042], [0.006, -4.636, -5.023], [-4.557, -7.505, -4.484], [-3.038, -1.377, -4.484], [-1.519, -7.505, -4.484], [0.0, -1.377, -4.484], [-4.557, -2.371, -4.196], [-3.038, -8.498, -4.196], [-1.519, -2.371, -4.196], [0.0, -8.498, -4.196], [-4.557, -4.28, -3.866], [-3.038, -10.408, -3.866], [-1.519, -4.28, -3.866], [0.0, -10.408, -3.866], [-4.557, -6.171, -3.178], [-3.038, -0.043, -3.178], [-1.519, -6.171, -3.178], [0.0, -0.043, -3.178], [-4.557, -10.242, -2.462], [-3.038, -4.115, -2.462], [-1.519, -10.242, -2.462], [0.0, -4.115, -2.462], [-4.557, -12.133, -1.775], [-3.038, -6.005, -1.775], [-1.519, -12.133, -1.775], [0.0, -6.005, -1.775], [-4.557, -1.787, -1.445], [-3.038, -7.915, -1.445], [-1.519, -1.787, -1.445], [0.0, -7.915, -1.445], [-4.557, -8.908, -1.156], [-3.038, -2.78, -1.156], [-1.519, -8.908, -1.156], [0.0, -2.78, -1.156], [-4.557, -5.652, -0.616], [-3.038, -11.78, -0.616], [-1.519, -5.652, -0.616], [0.0, -11.78, -0.616], [-4.557, -9.376, 0.616], [-3.038, -3.248, 0.616], [-1.519, -9.376, 0.616], [0.0, -3.248, 0.616], [-4.557, -6.119, 1.156], [-3.038, -12.247, 1.156], [-1.519, -6.119, 1.156], [0.0, -12.247, 1.156], [-4.557, -0.985, 1.445], [-3.038, -7.113, 1.445], [-1.519, -0.985, 1.445], [0.0, -7.113, 1.445], [-4.557, -2.894, 1.775], [-3.038, -9.022, 1.775], [-1.519, -2.894, 1.775], [0.0, -9.022, 1.775], [-4.557, -4.785, 2.462], [-3.038, -10.913, 2.462], [-1.519, -4.785, 2.462], [0.0, -10.913, 2.462], [-4.557, -8.857, 3.178], [-3.038, -2.729, 3.178], [-1.519, -8.857, 3.178], [0.0, -2.729, 3.178], [-4.557, -10.747, 3.866], [-3.038, -4.619, 3.866], [-1.519, -10.747, 3.866], [0.0, -4.619, 3.866], [-4.557, -0.401, 4.196], [-3.038, -6.529, 4.196], [-1.519, -0.401, 4.196], [0.0, -6.529, 4.196], [-4.557, -7.522, 4.484], [-3.038, -1.394, 4.484], [-1.519, -7.522, 4.484], [0.0, -1.394, 4.484], [-4.558, -4.245, 5.03], [-3.033, -10.39, 5.04], [-1.516, -4.266, 5.033], [-0.005, -10.39, 5.045], [-4.582, -8.028, 6.24], [-3.046, -1.83, 6.264], [-1.511, -7.984, 6.297], [0.019, -1.836, 6.256], [-4.549, -4.737, 6.782], [-1.516, -4.756, 6.8], [-3.024, -10.831, 6.816], [-0.01, -10.815, 6.826], [-3.042, -5.763, 7.066], [-6.061, -5.734, 7.149], [-1.514, -11.844, 7.149], [-4.558, -11.796, 7.177], [-1.511, -1.512, 7.376], [-4.551, -1.452, 7.392], [-3.057, -7.689, 7.385], [-0.004, -7.663, 7.45], [-1.499, -3.368, 8.03], [-4.55, -3.374, 8.091], [-3.042, -9.514, 8.126], [-6.066, -9.524, 8.184], [-4.533, -7.514, 8.734], [-6.024, -1.314, 8.806], [-3.058, -1.312, 8.844], [-1.444, -7.419, 9.091], [-4.494, -9.408, 9.5], [-6.026, -3.194, 9.46], [-3.074, -3.202, 9.48], [-3.016, -5.096, 9.673], [-1.399, -9.216, 9.866], [-6.03, -5.065, 9.884], [-4.524, -6.108, 9.84], [-1.485, -11.187, 9.932], [-4.51, -11.297, 10.081], [-0.001, 0.029, 10.062], [-2.954, 0.01, 10.139], [-1.521, -5.965, 10.348], [-1.506, -2.8, 10.484], [-3.054, -9.051, 10.788], [-5.858, -9.065, 10.876], [-4.541, -3.066, 10.854], [-4.503, -6.536, 11.624], [-0.14, -0.638, 11.798], [-2.91, -0.576, 11.938], [-4.319, -8.487, 12.429], [-1.525, -2.185, 12.417], [-4.762, -4.627, 12.465], [-1.68, -5.074, 12.688], [-4.646, -0.376, 13.061], [-2.316, -8.626, 13.7], [-1.917, -6.806, 14.791], [-1.883, -10.289, 14.83], [-4.952, -10.542, 14.819], [-5.181, -2.526, 14.805], [-4.93, -6.587, 14.898], [-1.549, -2.52, 15.494], [-4.97, -4.591, 16.869], [-4.913, -8.545, 16.926], [-4.989, -0.421, 16.916], [-1.95, -0.44, 16.821], [-1.941, -4.531, 16.883], [-1.855, -8.617, 17.049], [-1.858, -6.611, 19.139], [-1.862, -10.629, 19.055], [-1.922, -2.5, 18.999], [-4.978, -2.504, 18.911], [-4.9, -6.539, 18.978], [-4.896, -10.646, 18.9], [-4.904, -8.582, 21.072], [-4.936, -0.391, 20.93], [-4.941, -4.614, 21.09], [-1.908, -4.509, 21.164], [-1.842, -8.634, 20.99], [-1.906, -0.436, 21.074]]}, "structure_relaxed_in_r2scan": {"lattice_angstrom": [[-6.077, 0.0, 0.0], [0.0, -12.256, 0.0], [3.024, -2.761, 37.454]], "species": ["Y", "As", "As", "As", "Y", "Y", "O", "Y", "Y", "Y", "O", "O", "O", "O", "O", "O", "O", "O", "Ga", "Ga", "Ga", "O", "Ga", "Ga", "O", "O", "O", "Ga", "Ga", "Ga", "O", "O", "O", "O", "O", "O", "O", "O", "Ga", "Ga", "Ga", "Ga", "O", "O", "O", "O", "Ga", "Ga", "Ga", "Ga", "O", "O", "O", "O", "O", "O", "O", "O", "Ga", "Ga", "Ga", "Ga", "O", "O", "O", "O", "Ga", "Ga", "Ga", "Ga", "O", "O", "O", "O", "O", "O", "O", "O", "Ga", "Ga", "Ga", "Ga", "O", "O", "O", "O", "Ga", "Ga", "Ga", "Ga", "O", "O", "O", "O", "O", "O", "O", "O", "Ga", "Ga", "Ga", "Ga", "O", "O", "O", "O", "Ga", "Ga", "Ga", "Ga", "O", "O", "O", "O", "O", "O", "O", "O", "Ga", "Ga", "Ga", "Ga", "O", "O", "O", "O", "Ga", "Ga", "Ga", "Ga", "O", "O", "O", "O", "O", "O", "O", "O", "Ga", "Ga", "Ga", "Ga", "O", "O", "O", "O", "Ga", "Ga", "Ga", "Ga", "O", "O", "O", "O", "O", "O", "O", "O", "Ga", "Ga", "Ga", "O", "Ga", "O", "Ga", "O", "O", "Ga", "Ga", "Ga", "O", "O", "O", "O", "O", "O", "O", "Y", "Y", "Y", "As", "Y", "O", "Y", "Y", "As", "As", "As", "As", "Y", "Y", "Y", "As", "As", "As", "Y", "Y", "Y", "As", "As", "As", "Y", "Y", "Y", "As", "As", "As"], "cartesian_positions_angstrom": [[-4.928, -11.915, -14.505], [-1.867, -7.914, -14.514], [-1.828, -3.821, -14.363], [-1.907, -11.874, -14.476], [-4.812, -7.644, -14.017], [-4.754, -3.773, -13.342], [-5.262, -5.816, -13.092], [-1.73, -1.518, -12.426], [-2.357, -9.957, -12.324], [-1.338, -6.155, -12.239], [-4.268, -8.883, -12.208], [0.041, -2.562, -11.92], [-3.363, -2.656, -11.838], [-1.197, -8.317, -11.63], [-1.447, -12.057, -10.932], [-4.342, -11.984, -10.902], [-2.899, -5.944, -10.68], [-0.072, -5.955, -10.528], [-4.458, -8.918, -10.327], [-6.033, -2.861, -10.099], [-3.124, -2.908, -10.033], [-2.844, -9.852, -10.037], [-1.285, -8.827, -9.874], [-5.894, -11.857, -9.83], [-5.916, -9.934, -9.858], [-1.524, -3.741, -9.799], [-4.598, -3.886, -9.681], [-4.497, -5.791, -9.662], [-2.961, -11.83, -9.603], [-1.501, -5.613, -9.308], [-6.021, -1.391, -8.948], [-3.007, -1.449, -8.88], [-4.492, -7.613, -8.957], [-1.497, -7.537, -8.658], [-4.502, -11.642, -8.166], [-1.537, -11.638, -8.184], [-3.035, -5.515, -8.04], [-6.089, -5.522, -7.971], [-1.502, -1.222, -7.46], [-4.534, -1.208, -7.437], [-3.052, -7.411, -7.399], [-6.102, -7.367, -7.325], [-3.044, -9.331, -7.151], [-1.503, -3.138, -7.1], [-0.022, -9.312, -7.115], [-4.54, -3.117, -7.07], [-4.574, -10.319, -6.849], [-1.533, -10.346, -6.829], [-3.03, -4.134, -6.79], [-6.053, -4.125, -6.778], [-4.556, -7.084, -6.263], [-3.016, -0.895, -6.264], [-1.555, -7.032, -6.212], [0.007, -0.894, -6.28], [-4.56, -10.747, -5.046], [-3.039, -4.62, -5.022], [-1.521, -10.758, -5.035], [0.005, -4.622, -5.013], [-4.557, -7.505, -4.484], [-3.038, -1.377, -4.484], [-1.519, -7.505, -4.484], [0.0, -1.377, -4.484], [-4.557, -2.371, -4.196], [-3.038, -8.498, -4.196], [-1.519, -2.371, -4.196], [0.0, -8.498, -4.196], [-4.557, -4.28, -3.866], [-3.038, -10.408, -3.866], [-1.519, -4.28, -3.866], [0.0, -10.408, -3.866], [-4.557, -6.171, -3.178], [-3.038, -0.043, -3.178], [-1.519, -6.171, -3.178], [0.0, -0.043, -3.178], [-4.557, -10.242, -2.462], [-3.038, -4.115, -2.462], [-1.519, -10.242, -2.462], [0.0, -4.115, -2.462], [-4.557, -12.133, -1.775], [-3.038, -6.005, -1.775], [-1.519, -12.133, -1.775], [0.0, -6.005, -1.775], [-4.557, -1.787, -1.445], [-3.038, -7.915, -1.445], [-1.519, -1.787, -1.445], [0.0, -7.915, -1.445], [-4.557, -8.908, -1.156], [-3.038, -2.78, -1.156], [-1.519, -8.908, -1.156], [0.0, -2.78, -1.156], [-4.557, -5.652, -0.616], [-3.038, -11.78, -0.616], [-1.519, -5.652, -0.616], [0.0, -11.78, -0.616], [-4.557, -9.376, 0.616], [-3.038, -3.248, 0.616], [-1.519, -9.376, 0.616], [0.0, -3.248, 0.616], [-4.557, -6.119, 1.156], [-3.038, -12.247, 1.156], [-1.519, -6.119, 1.156], [0.0, -12.247, 1.156], [-4.557, -0.985, 1.445], [-3.038, -7.113, 1.445], [-1.519, -0.985, 1.445], [0.0, -7.113, 1.445], [-4.557, -2.894, 1.775], [-3.038, -9.022, 1.775], [-1.519, -2.894, 1.775], [0.0, -9.022, 1.775], [-4.557, -4.785, 2.462], [-3.038, -10.913, 2.462], [-1.519, -4.785, 2.462], [0.0, -10.913, 2.462], [-4.557, -8.857, 3.178], [-3.038, -2.729, 3.178], [-1.519, -8.857, 3.178], [0.0, -2.729, 3.178], [-4.557, -10.747, 3.866], [-3.038, -4.619, 3.866], [-1.519, -10.747, 3.866], [0.0, -4.619, 3.866], [-4.557, -0.401, 4.196], [-3.038, -6.529, 4.196], [-1.519, -0.401, 4.196], [0.0, -6.529, 4.196], [-4.557, -7.522, 4.484], [-3.038, -1.394, 4.484], [-1.519, -7.522, 4.484], [0.0, -1.394, 4.484], [-4.557, -4.256, 5.02], [-3.034, -10.41, 5.033], [-1.517, -4.274, 5.023], [-0.005, -10.408, 5.038], [-4.571, -8.039, 6.233], [-3.05, -1.829, 6.257], [-1.511, -8.004, 6.284], [0.015, -1.836, 6.249], [-4.548, -4.754, 6.779], [-1.515, -4.766, 6.798], [-3.033, -10.848, 6.818], [-0.014, -10.83, 6.827], [-3.038, -5.778, 7.033], [-6.063, -5.758, 7.082], [-1.519, -11.856, 7.136], [-4.565, -11.816, 7.159], [-1.515, -1.525, 7.382], [-4.556, -1.471, 7.398], [-3.045, -7.7, 7.405], [-0.0, -7.681, 7.444], [-1.508, -3.372, 8.015], [-4.555, -3.382, 8.074], [-3.056, -9.535, 8.121], [-6.06, -9.541, 8.179], [-4.538, -7.51, 8.729], [-6.034, -1.323, 8.804], [-3.065, -1.323, 8.843], [-1.464, -7.446, 9.025], [-4.489, -9.4, 9.509], [-6.041, -3.219, 9.461], [-3.094, -3.221, 9.49], [-3.026, -5.113, 9.631], [-1.397, -9.23, 9.857], [-6.083, -5.101, 9.754], [-4.551, -6.088, 9.832], [-1.488, -11.197, 9.948], [-4.502, -11.3, 10.098], [0.005, 0.028, 10.059], [-2.952, -0.009, 10.152], [-1.538, -5.994, 10.304], [-1.523, -2.814, 10.475], [-3.047, -9.034, 10.778], [-5.858, -9.052, 10.853], [-4.574, -3.132, 10.832], [-4.548, -6.522, 11.606], [-0.13, -0.644, 11.786], [-2.905, -0.617, 11.945], [-4.305, -8.469, 12.448], [-1.486, -2.208, 12.408], [-4.739, -4.673, 12.554], [-1.666, -5.098, 12.614], [-4.642, -0.341, 13.049], [-2.31, -8.599, 13.703], [-1.899, -6.789, 14.794], [-1.898, -10.262, 14.834], [-4.958, -10.505, 14.81], [-5.266, -2.495, 14.8], [-4.902, -6.575, 14.89], [-1.663, -2.492, 15.507], [-4.963, -4.56, 16.893], [-4.91, -8.527, 16.962], [-4.989, -0.394, 16.929], [-1.936, -0.418, 16.839], [-1.917, -4.503, 16.892], [-1.846, -8.584, 17.062], [-1.856, -6.58, 19.172], [-1.857, -10.58, 19.116], [-1.912, -2.465, 19.022], [-4.95, -2.475, 18.91], [-4.894, -6.517, 18.997], [-4.882, -10.627, 18.925], [-4.91, -8.564, 21.1], [-4.917, -0.37, 20.98], [-4.928, -4.585, 21.122], [-1.888, -4.483, 21.18], [-1.834, -8.583, 21.054], [-1.885, -0.407, 21.101]]}}], "notes_on_the_results": {"notes": ["in cells 1 and 2 one or more of the contact's atoms have at least four O neighbours, as in their oxide, which the mixed layer's thickness can miss; the barrier is that of this reacted interface", "in cells 1 and 2 the two interfaces together hold much more O than the semiconductor's formula gives, as the search could add and remove atoms; a real contact with less O to draw on could have another barrier", "at electron barriers under 0.31 eV the Fermi level is inside r²SCAN's own conduction band, whose electrons may hold the barrier up", "in 1 of its 2 cells the two crystals have mixed, so the interface isn't abrupt: the barrier there is that of the mixed layer found, and not of the contact's own crystal and face, and the interface energy includes the heat of that reaction, as far as this thin cell and short search let it go", "the search could add or remove atoms at the chemical potentials given, as if from a reservoir, and the interface energy includes what that gained; had the two crystals been their only source, with pure elements left over, the same cells would give 1.12 J/m², or less if those elements reacted in turn", "the valence edge is the highest level on the k-mesh, without spin–orbit coupling, so the gap and the hole barrier may be a little over this method's converged values"]}, "run_times": ["structure search with the learned potential PET-MAD, 2 runs (200 to 207 atoms): 901 to 1,137 s each on 16 vCPUs (AMD EPYC).", "r²SCAN relaxation, 2 runs (200 to 207 atoms): 269 to 427 s each on 16 vCPUs (AMD EPYC).", "r²SCAN single point (200 atoms): 411 s on 16 vCPUs (AMD EPYC).", "r²SCAN single point (207 atoms): 476 s on 16 vCPUs (Intel Xeon)."]}